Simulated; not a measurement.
{"formula": "TaFe4Pt", "space_group": "F-43m", "property": "electric field gradients and quadrupole couplings", "method": {"name": "r²SCAN", "program": "dft", "known_error": "In our tests on 74 crystals, none a known magnet or with a U, 83 quadrupole couplings lay typically 10% from the measured ones, but small ones can be far off, and in four salts with nearly degenerate d orbitals Fe's Mössbauer splittings were mostly 1.6 to 3 times too large."}, "notes": ["The gradients are for atoms at rest. Vzz is the tensor's principal value of largest size.", "Spin–orbit coupling is left out, which can move the gradients at and beside Ta and Pt. In our tests it moved some heavy elements' by next to nothing, and Bi's in Bi₂Se₃ by over half.", "The gradients are those of the magnetic state, whose order, uneven filling of the orbitals or slight distortion can give a site a gradient or an asymmetry that the structure's symmetry forbids. Where it makes a site's atoms differ, the largest is given.", "The remaining notes are on the crystal's structure and ground state.", "r²SCAN puts the magnetic metals Cr, Fe and Co too low in energy beside many of their compounds, so one that has been made can seem unstable, most of all where that element is among its competing phases.", "r²SCAN can give a metal moments that are too large, or that the real one lacks, and can choose the wrong order."], "structure": {"cell": {"a": 6.785}, "sites": [["Ta", "4a", 0, 0, 0], ["Fe", "16e", 0.6259, 0.6259, 0.6259], ["Pt", "4c", 0.25, 0.25, 0.25]], "relaxed_in": "r²SCAN", "starting_structure": "a calculated one from the Alexandria database"}, "values": {"sites": {"Ta": {"Vzz_1e21_V_per_m2": 0.0}, "Fe": {"Vzz_1e21_V_per_m2": -5.42, "asymmetry": 0.0, "Vzz_axis": "along ⟨111⟩"}, "Pt": {"Vzz_1e21_V_per_m2": 0.0}}}, "ground_state": {"method": "r²SCAN", "program": "dft", "energy_above_hull_meV_per_atom": 28, "magnetic_order": "ferrimagnetic"}, "notes_on_the_results": {"notes": ["Among the atoms of Fe, Vzz lies along 4 different directions.", "By Löwdin's projections, Fe's d orbitals hold 6.78 electrons, and dxy + dx²−y² − (dxz + dyz)/2 − dz² is −0.09, with z along the axis of Vzz. These counts move charge from anions to cations, so they compare only between sites with like neighbours, and to about 0.03 electron. A positive imbalance makes Vzz more positive, but uneven p orbitals, which aren't counted, often outweigh it."]}, "run_times": {"this_property": ["r²SCAN single point with electric field gradients (6 atoms, 17×17×17 k-mesh, spin-polarised): 42 s on 16 vCPUs (AMD EPYC).", "r²SCAN single point with electric field gradients (6 atoms, 13×13×13 k-mesh, spin-polarised): 60 s on 4 vCPUs (AMD EPYC).", "r²SCAN single point (6 atoms, 11×11×11 k-mesh, spin-polarised): 49 s on 4 vCPUs (AMD EPYC).", "Together these used 18 vCPU-minutes."]}}